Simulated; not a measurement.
{"material": "amorphous SiO₂/largely crystalline HfO₂ with an oxide layer of 50% P and 50% W", "family": "dipole layers between amorphous silica and largely crystalline hafnia", "design": {"dopant": "W", "codopant": "P", "share": 50}, "added_cations_1e14_per_cm2": {"P": 3.63, "W": 3.63}, "method": "Learned potentials made this structure. NEP89 quenched the two films, and PET-MAD relaxed them, and then, with every mass set to 25 u, melted the middle of the stack at 5000 K, held it at 3200 K for 4.5 ps, cooled it to 1400 K in 9 ps and then to 100 K, and relaxed it. r²SCAN at 500 eV (PAW, Γ point, dipole correction) then relaxed it for up to 12 steps, towards 0.12 eV/Å. Atoms tagged 0 stayed where the potentials put them, and those tagged 2 moved as one body. The undoped stacks' and crystalline oxides' values were calculated beforehand in the DFT code, with the same PAW files. A threshold shift is the vacuum step of a blank, which is the same stack with a layer of HfO₂, less this stack's. In trials with P alone, no chain of bonds joined the silica to the hafnia in 3 of 16 cells. The shift of such a cell is that of two separate faces with the oxide between them, and not of a bonded gate stack.", "check_against_measurements": "This method missed its check: for six elements, differences between mean shifts were 0.32 V off, where 0.25 was allowed and predicting no change gives 0.44. That supports a large change's direction, and not its size. The other quantities are unchecked. No measured shift was compared for P. No measured shift was compared for W.", "limits": "There is no silicon channel, gate metal or fixed charge, and the layer was put at the interface by hand. The potentials have no explicit long-range electrostatics. PET-MAD's energies favour large dipoles more than r²SCAN's do, so it probably exaggerates differences between layers. The slab's free faces can set its gap. The melt's height is fixed by an assumed volume for each oxide, which the added thickness mostly repeats.", "note": "This is one small glass. Its step scatters from glass to glass by 0.6 to 1.2 V, depending on the layer, so only the mean of many is a prediction. A state's shares are as the DFT code divides it among the atoms, and another division would give other shares.", "zero_of_the_shifts": "The blank only adds HfO₂ to HfO₂, which should shift nothing, yet its vacuum step lies 0.26 ± 0.05 V from that of the stack with no layer, for an unknown cause. So the zero of these shifts is unsure by about that much, and those from the blank were mostly more negative than the measured ones.", "threshold_shift_of_all_cells_V": {"mean": -0.335, "standard_error": 0.097, "cells": 124, "mean_from_the_stack_with_no_layer": -0.058}, "r2SCAN": {"vacuum_step_hafnia_less_silica_eV": -2.715, "slab_gap_eV": 1.94, "highest_filled_state_shares": {"Si": 0.05, "O": 0.95, "Hf": 0.0, "P": 0.0, "W": 0.0}, "lowest_empty_state_shares": {"Si": 0.0, "O": 0.39, "Hf": 0.04, "P": 0.01, "W": 0.56}, "threshold_shift_V": 1.236, "largest_force_left_eV_per_angstrom": 0.135, "dopants": {"P": {"effective_coordination_number": 3.94, "oxygen_bond_angstrom": 1.538, "share_of_its_oxygens_on_Si": 0.19, "share_of_its_oxygens_on_Hf": 0.5}, "W": {"effective_coordination_number": 4.17, "oxygen_bond_angstrom": 1.824, "share_of_its_oxygens_on_Si": 0.17, "share_of_its_oxygens_on_Hf": 0.33}}, "Si_O_Si_bridges": 45, "oxygens_on_one_Si": 7, "O_O_bonds": 0}, "structure_from_the_learned_potentials": {"cell_angstrom": [10.5, 10.5, 31.0], "elements": "Si O Si O O O O O O Si O O Si O O O Si O O O Si O O O Si O O O O O Si O Si Si Si Si Si Si O O O O O Si Si O O O Si O O Si O Si Si O O Si O Si O O O O Si O O O O O Si O O Hf O O O O O O O O Hf Hf O Hf O O Hf O O O O O O O O O Hf Hf Hf Hf Hf Hf Hf O Hf O O O O O Hf Hf Hf Hf O O O Hf O O O Hf O O O Hf O O O O O Hf Hf O O O O Hf O Hf O O O O O P O O O O O O W O O O W W O O W O O P O O O O P O P O", "tags": "001010011000010001111111000001010000111000110110110101100110010001101110211221221112112121212112221212111221111211212211222211222212122112121221111111111111111111111111111111", "positions_angstrom": [[4.132, 8.754, 6.15], [2.688, 8.373, 5.449], [0.206, 8.077, 13.254], [7.721, 10.191, 6.512], [9.252, 8.575, 12.863], [3.812, 10.216, 6.758], [1.936, 1.716, 6.269], [4.75, 2.786, 10.486], [3.804, 9.229, 12.234], [5.612, 3.394, 6.862], [0.353, 2.418, 8.359], [10.269, 0.332, 6.865], [8.254, 7.881, 8.686], [9.652, 2.559, 10.504], [8.756, 3.938, 8.121], [3.432, 5.638, 8.569], [9.342, 2.672, 8.952], [2.951, 1.479, 11.39], [3.647, 6.052, 13.207], [7.764, 1.632, 11.778], [4.3, 9.017, 10.71], [7.346, 3.749, 10.673], [6.904, 9.762, 12.816], [1.408, 6.048, 10.096], [0.407, 1.832, 6.82], [3.043, 1.366, 8.538], [9.001, 9.326, 8.669], [4.945, 4.82, 6.439], [0.233, 7.231, 5.77], [0.593, 6.826, 12.375], [9.237, 6.753, 6.209], [3.184, 8.078, 10.018], [8.638, 3.799, 6.494], [2.546, 6.866, 9.194], [3.883, 5.871, 7.014], [1.753, 7.31, 6.296], [0.561, 5.515, 11.409], [6.877, 0.889, 12.855], [4.569, 10.483, 10.048], [9.83, 2.774, 5.993], [2.514, 5.866, 6.118], [5.71, 3.415, 8.467], [9.64, 4.814, 11.362], [2.82, 9.613, 13.433], [7.04, 8.724, 6.292], [8.834, 3.33, 13.227], [1.3, 9.236, 13.134], [8.46, 1.379, 8.474], [5.889, 3.906, 10.027], [7.782, 8.39, 14.928], [4.424, 7.41, 7.038], [7.691, 8.424, 13.301], [5.634, 8.903, 5.488], [6.558, 6.887, 10.961], [8.609, 3.189, 11.57], [9.16, 6.843, 7.832], [8.917, 5.226, 5.781], [3.838, 1.459, 10.006], [7.906, 7.165, 10.081], [3.354, 1.25, 6.97], [6.888, 8.104, 7.814], [5.714, 5.524, 10.482], [7.098, 3.296, 6.197], [4.581, 2.198, 6.458], [8.854, 0.055, 7.624], [2.973, 0.668, 13.823], [5.311, 1.324, 12.83], [1.863, 7.658, 7.916], [7.019, 7.12, 12.534], [5.637, 8.164, 10.629], [3.744, 1.672, 12.813], [8.114, 7.74, 5.546], [9.122, 1.521, 25.497], [7.732, 9.464, 16.582], [5.316, 7.279, 15.926], [6.312, 1.519, 25.547], [9.122, 5.024, 25.495], [0.034, 6.28, 19.416], [1.382, 3.27, 23.736], [3.878, 8.52, 25.498], [5.82, 10.067, 20.801], [10.32, 4.903, 21.589], [3.899, 10.368, 21.384], [10.417, 10.268, 25.124], [6.462, 4.802, 15.414], [3.418, 3.232, 21.236], [3.873, 1.526, 25.493], [5.652, 7.114, 20.612], [7.75, 1.521, 24.024], [4.837, 1.9, 20.563], [3.914, 6.769, 23.538], [3.852, 8.088, 17.754], [9.128, 8.522, 25.498], [4.838, 4.708, 20.809], [2.775, 7.157, 19.713], [3.87, 5.024, 25.499], [6.312, 5.019, 25.548], [3.907, 3.277, 23.538], [6.953, 8.583, 20.074], [5.167, 6.77, 25.124], [8.926, 2.492, 17.538], [2.501, 5.021, 24.022], [9.289, 3.224, 21.451], [9.384, 6.606, 21.35], [3.812, 6.634, 21.392], [6.633, 3.271, 23.735], [10.419, 6.77, 25.12], [8.857, 2.915, 15.65], [8.106, 8.46, 21.844], [10.422, 1.588, 21.719], [8.1, 6.734, 19.579], [9.159, 3.269, 23.541], [6.591, 5.18, 20.015], [10.268, 9.641, 18.669], [7.749, 5.021, 24.024], [6.751, 1.44, 20.102], [9.162, 10.269, 23.54], [1.063, 5.021, 25.545], [5.719, 5.286, 18.09], [9.46, 10.406, 21.553], [1.062, 1.519, 25.551], [6.319, 8.522, 25.55], [6.636, 10.269, 23.732], [5.162, 3.271, 25.122], [7.804, 5.356, 21.8], [0.367, 7.593, 14.861], [6.638, 6.772, 23.737], [5.17, 10.269, 25.122], [1.386, 10.271, 23.736], [3.912, 10.267, 23.541], [10.38, 8.862, 20.553], [9.162, 6.772, 23.538], [9.179, 8.113, 17.61], [2.505, 8.522, 24.024], [2.498, 1.521, 24.025], [7.454, 3.371, 20.315], [2.647, 5.047, 21.913], [1.388, 6.772, 23.73], [8.665, 4.647, 18.059], [10.413, 3.269, 25.124], [2.736, 1.432, 21.936], [7.754, 8.521, 24.025], [1.069, 8.519, 25.547], [3.14, 8.532, 21.945], [5.879, 10.065, 15.882], [10.087, 1.268, 14.131], [7.538, 1.369, 14.312], [2.794, 8.419, 18.858], [9.333, 5.895, 15.922], [0.642, 2.578, 17.492], [0.803, 6.326, 17.07], [0.878, 0.761, 19.202], [9.199, 0.282, 17.235], [7.202, 1.822, 18.204], [4.348, 9.21, 16.256], [8.365, 10.332, 19.811], [3.588, 3.176, 13.46], [1.469, 8.703, 18.158], [2.727, 4.76, 13.786], [5.241, 5.544, 16.326], [3.256, 9.676, 19.592], [9.964, 2.784, 19.495], [9.492, 6.257, 18.009], [2.046, 2.98, 19.675], [3.649, 4.892, 15.623], [8.937, 2.16, 14.287], [3.434, 0.018, 16.834], [7.872, 1.41, 21.873], [6.678, 8.872, 18.127], [3.394, 8.789, 14.746], [0.285, 6.24, 15.608], [1.112, 5.213, 14.825], [0.882, 2.289, 18.966], [1.625, 4.551, 12.33]]}, "structure_after_r2SCAN": {"cell_angstrom": [10.5, 10.5, 31.0], "elements": "Si O Si O O O O O O Si O O Si O O O Si O O O Si O O O Si O O O O O Si O Si Si Si Si Si Si O O O O O Si Si O O O Si O O Si O Si Si O O Si O Si O O O O Si O O O O O Si O O Hf O O O O O O O O Hf Hf O Hf O O Hf O O O O O O O O O Hf Hf Hf Hf Hf Hf Hf O Hf O O O O O Hf Hf Hf Hf O O O Hf O O O Hf O O O Hf O O O O O Hf Hf O O O O Hf O Hf O O O O O P O O O O O O W O O O W W O O W O O P O O O O P O P O", "tags": "001010011000010001111111000001010000111000110110110101100110010001101110211221221112112121212112221212111221111211212211222211222212122112121221111111111111111111111111111111", "positions_angstrom": [[4.132, 8.754, 6.15], [2.688, 8.373, 5.449], [0.065, 8.048, 13.184], [7.721, 10.191, 6.512], [9.13, 8.597, 12.772], [3.812, 10.216, 6.758], [1.936, 1.716, 6.269], [4.652, 2.816, 10.471], [3.731, 9.156, 12.314], [5.612, 3.394, 6.862], [0.353, 2.418, 8.359], [10.269, 0.332, 6.865], [8.254, 7.881, 8.686], [9.595, 2.585, 10.515], [8.756, 3.938, 8.121], [3.432, 5.638, 8.569], [9.342, 2.672, 8.952], [2.848, 1.488, 11.386], [3.254, 5.994, 13.245], [7.618, 1.689, 11.675], [4.223, 9.01, 10.769], [7.24, 3.826, 10.638], [6.784, 9.777, 12.615], [1.354, 6.04, 10.044], [0.407, 1.832, 6.82], [3.043, 1.366, 8.538], [9.001, 9.326, 8.669], [4.945, 4.82, 6.439], [0.233, 7.231, 5.77], [0.466, 6.805, 12.299], [9.237, 6.753, 6.209], [3.11, 8.071, 10.073], [8.638, 3.799, 6.494], [2.546, 6.866, 9.194], [3.883, 5.871, 7.014], [1.753, 7.31, 6.296], [0.421, 5.522, 11.291], [6.759, 0.898, 12.732], [4.485, 10.487, 10.135], [9.83, 2.774, 5.993], [2.514, 5.866, 6.118], [5.71, 3.415, 8.467], [9.474, 4.872, 11.269], [2.709, 9.555, 13.488], [7.04, 8.724, 6.292], [8.617, 3.393, 13.157], [1.186, 9.184, 13.15], [8.46, 1.379, 8.474], [5.782, 3.934, 10.004], [7.57, 8.446, 14.776], [4.424, 7.41, 7.038], [7.553, 8.451, 13.147], [5.634, 8.903, 5.488], [6.469, 6.888, 10.892], [8.492, 3.254, 11.497], [9.16, 6.843, 7.832], [8.917, 5.226, 5.781], [3.769, 1.466, 10.024], [7.85, 7.168, 10.068], [3.354, 1.25, 6.97], [6.888, 8.104, 7.814], [5.592, 5.553, 10.434], [7.098, 3.296, 6.197], [4.581, 2.198, 6.458], [8.854, 0.055, 7.624], [2.868, 0.625, 13.822], [5.198, 1.362, 12.834], [1.863, 7.658, 7.916], [6.905, 7.105, 12.473], [5.568, 8.183, 10.59], [3.614, 1.651, 12.822], [8.114, 7.74, 5.546], [8.308, 1.346, 25.262], [7.238, 9.484, 16.365], [5.022, 7.13, 15.848], [5.5, 1.344, 25.313], [8.309, 4.848, 25.26], [-0.699, 6.238, 19.246], [0.57, 3.095, 23.501], [3.065, 8.344, 25.264], [5.043, 9.894, 20.531], [9.509, 4.74, 21.347], [3.118, 10.185, 21.136], [9.604, 10.093, 24.889], [5.858, 4.53, 15.309], [2.694, 3.068, 21.051], [3.06, 1.351, 25.258], [4.856, 6.996, 20.37], [6.937, 1.345, 23.79], [4.086, 1.748, 20.317], [3.101, 6.594, 23.304], [3.204, 7.843, 17.555], [8.315, 8.346, 25.263], [4.099, 4.57, 20.696], [1.999, 6.941, 19.471], [3.057, 4.848, 25.264], [5.498, 4.844, 25.314], [3.094, 3.102, 23.304], [6.174, 8.422, 19.776], [4.354, 6.595, 24.889], [8.286, 2.409, 17.372], [1.688, 4.846, 23.788], [8.49, 3.056, 21.21], [8.59, 6.441, 21.123], [3.016, 6.464, 21.156], [5.82, 3.095, 23.5], [9.606, 6.595, 24.885], [8.445, 2.986, 15.545], [7.296, 8.3, 21.584], [9.591, 1.403, 21.498], [7.312, 6.588, 19.384], [8.346, 3.094, 23.306], [5.826, 5.037, 19.867], [9.693, 9.53, 18.485], [6.936, 4.845, 23.789], [5.976, 1.272, 19.796], [8.348, 10.094, 23.305], [0.25, 4.846, 25.311], [5.074, 5.078, 17.969], [8.607, 10.239, 21.319], [0.249, 1.344, 25.317], [5.506, 8.346, 25.315], [5.823, 10.094, 23.497], [4.349, 3.095, 24.887], [7.024, 5.156, 21.611], [0.076, 7.496, 14.787], [5.824, 6.596, 23.503], [4.356, 10.093, 24.888], [0.573, 10.096, 23.501], [3.099, 10.092, 23.306], [9.672, 8.795, 20.36], [8.349, 6.596, 23.303], [8.447, 8.034, 17.502], [1.692, 8.346, 23.789], [1.686, 1.346, 23.79], [6.724, 3.206, 20.006], [1.854, 4.878, 21.688], [0.576, 6.597, 23.495], [8.051, 4.578, 17.817], [9.6, 3.094, 24.89], [1.972, 1.261, 21.704], [6.941, 8.345, 23.79], [0.256, 8.344, 25.312], [2.327, 8.358, 21.726], [5.521, 10.054, 15.524], [10.071, 1.552, 14.174], [7.521, 1.246, 14.18], [2.12, 8.183, 18.589], [8.825, 5.91, 15.678], [0.018, 2.47, 17.309], [0.221, 6.124, 16.962], [0.256, 0.657, 19.042], [8.692, 0.232, 17.076], [6.545, 1.618, 17.914], [4.176, 9.144, 16.361], [7.558, 10.132, 19.541], [3.37, 3.158, 13.457], [0.807, 8.542, 17.878], [2.346, 4.653, 13.724], [4.715, 5.414, 16.2], [2.528, 9.428, 19.385], [9.288, 2.65, 19.294], [8.872, 6.169, 17.758], [1.354, 2.899, 19.491], [3.061, 4.847, 15.623], [8.786, 2.247, 14.216], [3.375, -0.031, 17.055], [7.037, 1.255, 21.616], [5.774, 8.858, 17.753], [3.134, 8.78, 14.873], [-0.171, 6.117, 15.443], [0.607, 5.059, 14.672], [0.223, 2.178, 18.774], [1.375, 4.44, 12.196]]}, "run_times": ["melt and quench of 2 cells with the learned potential PET-MAD, 64 runs (174 atoms): 2,220 to 6,675 s each on 4 vCPUs (AMD EPYC, Intel Xeon).", "r²SCAN relaxation, 128 runs (174 atoms): 137 to 687 s each on 16 vCPUs (AMD EPYC, Intel Xeon).", "HSE06 single point, 4 runs (174 atoms): 412 to 804 s each on 16 vCPUs (AMD EPYC, Intel Xeon)."]}